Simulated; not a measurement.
{"formula": "LaAlO3", "space_group": "R-3c", "property": "a dopant's or impurity's charge states, levels and formation energy", "of": {"defect": "Li on La's site"}, "series": ["Guests on La's site in LaAlO3 (R-3c)", "Li on La's site in different crystals"], "results": {"r²SCAN": {"method": {"name": "r²SCAN supercell at one k-point, searched from several starting structures in PBEsol, corrected for its size, and set against HSE06's band edges", "program": "VASP 6.6.1 for the supercells and the alignment of the band edges, and our DFT code for the host's permittivities, gap in HSE06 and competing phases, with our own scripts for the search, the relaxations and the size correction", "known_error": "As it's run here, against 16 measured levels of s and p elements on a site (12 in Si or Ge), this method was 0.09 eV off on average, or 7% of the gap (34% at worst), where guessing mid-gap is 31% off. That passed our mark. It gave no value for 2 more. The tests of the method as it's run here weren't blind: the calculation, and our rules for which values count, were refined after results on those cases had been seen, though nothing was fitted to them. Localised holes have come out as much as 0.8 eV too deep, which for Zn in Ga₂O₃ was 108% of the measured depth. Formation energies were checked only for 8 interstitial 3d metals in Si, and were 0.43 eV (16%) from measured ones on average, and mostly too low.", "formation_energies": "They are VASP's, all lowered by 0.06 eV, which is our DFT code's difference from it on single points at a charge of −2, each with its own elements. That is because VASP's PAW files here are lighter."}, "values": {"host_band_gap_in_HSE06_eV": 5.32, "stable_charges": [0, -1, -2], "further_charges_may_be_stable": true, "transition_levels": [{"charges": "0/-1", "above_valence_band_eV": null, "below_conduction_band_eV": null}, {"charges": "-1/-2", "rests_on": "the carrier's orbital in the distorted cell without it, which avoids self-interaction", "above_valence_band_eV": 0.98, "below_conduction_band_eV": 4.34, "kind": "hole localised at the defect"}], "formation_energy_with_fermi_level_at_valence_band_top_eV": {"0": 4.44, "-1": 4.7, "-2": 5.68}, "formation_energy_with_fermi_level_in_mid_gap_eV": 0.37, "growth_for_these_energies": {"favours_the_defect": "most", "chemical_potentials_from_elements_at_0_K_eV": {"Li": -2.97, "La": -8.05}, "in_equilibrium_with": ["O₂ gas at 1000 K and 1 bar", "solid LiAlO₂ from the Materials Project"]}, "unpaired_electrons": {"0": 0, "-1": 1, "-2": 0}, "capture_of_a_carrier": {"charge_before": -1, "captures": "electron", "zero_phonon_line_eV": 4.34, "relaxation_energy_eV": 1.02, "mean_phonon_energy_meV": 64, "huang_rhys_factor": null, "classical_barrier_to_nonradiative_capture_eV": 2.71, "emission_peak_if_radiative_eV": 3.32, "emission_width_at_300_K_eV": 0.65}}, "bader_charges": {"method": "Bader's partition of r²SCAN's density in our DFT code, on VASP's structures and spins, in units of e. They are usually much smaller than formal charges.", "by_the_cell's_charge": {"0": {"guest": 0.92, "atom_that_it_replaces": 2.15, "nearest_neighbours": [{"element": "O", "count": 5, "mean_charge": -1.44, "in_the_perfect_crystal": -1.58}]}, "−2": {"guest": 0.93, "atom_that_it_replaces": 2.15, "nearest_neighbours": [{"element": "O", "count": 5, "mean_charge": -1.62, "in_the_perfect_crystal": -1.58}]}}}, "second_code": {"method": "Our DFT code repeated the stable states in r²SCAN as single points on VASP's structures and spins, with its own PAW files and its own energies of the elements. It then searched each for a lower electronic state, with the spin free and the atoms held. The structures, the band edges, any change in a larger supercell and any hydrogen-like estimate are taken from the first calculation, so those aren't checked. For a localised carrier only the closed shell at its structure was repeated, since its energy is taken from that.", "levels_above_valence_band": {"(−1/−2)": {"VASP_eV": 0.98, "dft_eV": 0.97, "difference_as_percent_of_the_gap": -0.2}}, "formation_energy_from_the_elements_in_mid_gap": {"VASP_eV": 5.51, "dft_eV": 5.45, "difference_as_percent": -1.1}, "search_by_charge": {"0": "It found no state more than 0.05 eV lower.", "−2": "It found no state more than 0.05 eV lower."}}}, "HSE06": {"method": {"name": "HSE06 supercell at one k-point, with the atoms relaxed from where r²SCAN left them after a search in PBEsol, and corrected for its size", "program": "Our DFT code, after the semilocal runs in VASP 6.6.1, with our own scripts for the search, the relaxations and the size correction", "known_error": "As it's run here, against 18 measured levels of s and p elements on a site (13 in Si or Ge), this method was 0.08 eV off on average, or 9% of the gap (36% at worst), and mostly too high, where guessing mid-gap is 32% off. That passed our mark. The tests of the method as it's run here weren't blind: the calculation, and our rules for which values count, were refined after results on those cases had been seen, though nothing was fitted to them. It usually binds a localised hole less deeply than the study in r²SCAN does."}, "values": {"host_band_gap_eV": 5.48, "stable_charges": [0, -2], "further_charges_may_be_stable": true, "transition_levels": [{"charges": "0/-2", "above_valence_band_eV": 0.74, "below_conduction_band_eV": 4.74}]}}, "DD-RSH-CAM": {"method": {"name": "DD-RSH-CAM supercell at one k-point, with the atoms relaxed from where r²SCAN left them after a search in PBEsol, and corrected for its size", "program": "Our DFT code, after the semilocal runs in VASP 6.6.1, with our own scripts for the search, the relaxations and the size correction", "known_error": "As it's run here, against 16 measured levels of s and p elements on a site (13 in Si or Ge), this method was 0.10 eV off on average, or 10% of the gap (42% at worst), and mostly too high, where guessing mid-gap is 31% off. That passed our mark. It gave no value for 2 more. The tests of the method as it's run here weren't blind: the calculation, and our rules for which values count, were refined after results on those cases had been seen, though nothing was fitted to them. Localised holes have come out over 1 eV too deep, which for Li in MgO is over 150% of the measured depth."}, "values": {"host_band_gap_eV": 6.42, "stable_charges": [0, -1, -2], "further_charges_may_be_stable": true, "transition_levels": [{"charges": "0/-1", "above_valence_band_eV": 1.43, "below_conduction_band_eV": 4.99}, {"charges": "-1/-2", "above_valence_band_eV": 1.58, "below_conduction_band_eV": 4.83}], "capture_of_a_carrier": {"charge_before": -1, "captures": "electron", "zero_phonon_line_eV": 4.83, "relaxation_energy_eV": 1.3, "mean_phonon_energy_meV": 66, "huang_rhys_factor": null, "classical_barrier_to_nonradiative_capture_eV": 2.39, "emission_peak_if_radiative_eV": 3.53, "emission_width_at_300_K_eV": 0.75}}}}, "formation_energy_from_the_elements_in_mid_gap": {"about": "The guest comes from its element at 0 K, and any atom that it replaces returns to its own, so no compound limits their chemical potentials. The Fermi level is in the middle of HSE06's gap, and each method has its own lowest charge there. The elements have r²SCAN's structures and magnetic orders in each method, but for weak moments and moves worth under 0.05 eV, and any change that r²SCAN found in a larger supercell is added in each. Unless it's noted otherwise, the r²SCAN and rev-vdW-DF2 values are VASP's, shifted by our DFT code's difference from it on single points in r²SCAN. The HSE06 value comes from the same code and supercells as its levels, with no dispersion forces. The rev-vdW-DF2 value comes from single points in VASP on r²SCAN's structures and spins, at each charge within 0.5 eV of the lowest in r²SCAN. HSE06's and rev-vdW-DF2's formation energies haven't been checked against measurements. HSE06's value rests on elemental La, and a hybrid is poorly suited to a metal with partly filled d bands.", "r²SCAN": {"program": "VASP, shifted towards our DFT code", "charge": -2, "energy_eV": 5.45}, "HSE06": {"program": "our DFT code", "charge": -2, "energy_eV": 5.18, "by_charge_with_fermi_level_at_valence_band_top_eV": {"0": 9.19, "−2": 10.66}}, "rev-vdW-DF2": {"program": "VASP, shifted towards our DFT code", "charge": -2, "energy_eV": 5.03}, "agreement": {"on_the_sign": "they agree", "spread_eV": 0.42, "spread_as_percent_of_the_mean_size": 8}}, "explaining_quantities": {"about": "These are for the first supercell, and the charges that came out stable, except those whose energy is only an estimate. Each functional relaxes from the last one's structure, and stops once it's predicted to gain under 8 meV more (16 in r²SCAN, after its first step), so distances may be a few hundredths of an Å off its own minimum, or still the last one's. One k-point can split bonds that should be equal, by as much as 6% for a soft centre in a narrow gap, and so a splitting of that size doesn't show a real distortion. A guest's move off its site may be false too. Orbitals are Kohn–Sham ones at the supercell's one k-point, which misses the band edges, and count from that functional's own valence-band top with no correction for the cell's charge, so they aren't transition levels. The nearest atoms needn't all be bonded.", "host_band_edges_on_r²SCAN's_structure_with_the_mean_potentials_aligned": {"r²SCAN": {"valence_band_top_eV": 0.0, "conduction_band_bottom_eV": 4.39}, "HSE06": {"valence_band_top_eV": -0.78, "conduction_band_bottom_eV": 4.54}}, "host_static_permittivity_in_r²SCAN_principal_values": [26.1, 26.1, 29.2], "r²SCAN": {"moments_and_shares": "within VASP's atomic spheres", "nearest_atoms_of_the_replaced_atom_Å": {"O": [2.52, 2.52, 2.53, 2.68, 2.68, 2.68, 2.68, 2.68, 2.68, 2.84, 2.85, 2.85]}, "by_charge": {"0": {"nearest_atoms_Å": {"O": [2.11, 2.19, 2.26, 2.46, 2.56, 2.62, 2.71, 2.77, 3.01], "Al": [2.91, 2.93, 3.04]}, "guest_off_its_site_Å": 0.52, "largest_move_of_a_host_atom_Å": 1.24, "the_cell's_moment_μB": 0, "highest_filled_orbital": {"eV": -0.07, "percent_on_the_guest": 0}, "lowest_empty_orbital": {"eV": 3.38, "percent_on_the_guest": 0}}, "-1": {"nearest_atoms_Å": {"O": [2.23, 2.28, 2.31, 2.36, 2.88, 3.03, 3.24, 3.26], "Al": [2.65, 2.7], "La": [3.21]}, "guest_off_its_site_Å": 0.77, "largest_move_of_a_host_atom_Å": 0.35, "percent_of_the_trapped_carrier_on_the_guest": 0}, "-2": {"nearest_atoms_Å": {"O": [2.15, 2.36, 2.42, 2.45, 2.48, 2.65, 2.96, 3.07, 3.11, 3.12], "Al": [2.81, 2.85]}, "guest_off_its_site_Å": 0.56, "largest_move_of_a_host_atom_Å": 0.29, "the_cell's_moment_μB": 0, "highest_filled_orbital": {"eV": -0.02, "percent_on_the_guest": 0}, "lowest_empty_orbital": {"eV": 4.85, "percent_on_the_guest": 0}}}}, "HSE06": {"moments_and_shares": "Hirshfeld's and Voronoi's, in our DFT code", "nearest_atoms_of_the_replaced_atom_Å": {"O": [2.49, 2.49, 2.5, 2.68, 2.68, 2.69, 2.69, 2.69, 2.69, 2.87, 2.88, 2.88]}, "by_charge": {"0": {"nearest_atoms_Å": {"O": [2.17, 2.22, 2.51, 2.53, 2.68, 2.69, 2.8, 2.97], "Al": [2.93, 2.95, 2.99]}, "guest_off_its_site_Å": 0.55, "largest_move_of_a_host_atom_Å": 1.26, "the_cell's_moment_μB": 0, "highest_filled_orbital": {"eV": -0.08, "percent_on_the_guest": 0}, "lowest_empty_orbital": {"eV": 5.28, "percent_on_the_guest": 1}}, "-2": {"nearest_atoms_Å": {"O": [2.14, 2.34, 2.39, 2.42, 2.51, 2.65, 3.0, 3.1, 3.15, 3.16], "Al": [2.79, 2.83]}, "guest_off_its_site_Å": 0.59, "largest_move_of_a_host_atom_Å": 0.31, "the_cell's_moment_μB": 0, "highest_filled_orbital": {"eV": -0.03, "percent_on_the_guest": 0}, "lowest_empty_orbital": {"eV": 5.98, "percent_on_the_guest": 0}}}}, "DD-RSH-CAM": {"moments_and_shares": "Hirshfeld's and Voronoi's, in our DFT code", "nearest_atoms_of_the_replaced_atom_Å": {"O": [2.5, 2.5, 2.51, 2.68, 2.68, 2.69, 2.69, 2.69, 2.69, 2.86, 2.87, 2.87]}, "by_charge": {"0": {"nearest_atoms_Å": {"O": [2.17, 2.21, 2.46, 2.53, 2.68, 2.73, 2.85, 2.95], "Al": [2.94, 2.95, 2.96]}, "guest_off_its_site_Å": 0.57, "largest_move_of_a_host_atom_Å": 1.29, "the_cell's_moment_μB": 0, "highest_filled_orbital": {"eV": -0.08, "percent_on_the_guest": 0}, "lowest_empty_orbital": {"eV": 6.61, "percent_on_the_guest": 1}}, "-1": {"nearest_atoms_Å": {"O": [2.05, 2.21, 2.24, 2.3, 2.36, 2.92, 3.04, 3.27], "Al": [2.62, 2.66], "La": [3.18, 3.27]}, "guest_off_its_site_Å": 0.82, "largest_move_of_a_host_atom_Å": 0.38, "the_cell's_moment_μB": 1, "moment_on_the_guest_μB": 0.0, "highest_filled_orbital": {"eV": -0.07, "percent_on_the_guest": 0}, "lowest_empty_orbital": {"eV": 3.12, "percent_on_the_guest": 1}}, "-2": {"nearest_atoms_Å": {"O": [2.35, 2.4, 2.45, 2.48, 2.62, 3.04, 3.1, 3.16, 3.16], "Al": [2.78, 2.81]}, "guest_off_its_site_Å": 0.62, "largest_move_of_a_host_atom_Å": 0.31, "the_cell's_moment_μB": 0, "highest_filled_orbital": {"eV": -0.03, "percent_on_the_guest": 0}, "lowest_empty_orbital": {"eV": 7.02, "percent_on_the_guest": 0}}}}}, "structure": {"host": {"relaxed_in": "r²SCAN", "relaxed_by": "our DFT code", "cell": {"a": 5.369, "c": 13.111}, "sites": [["La", "6a", 0, 0, 0.25], ["Al", "6b", 0, 0, 0], ["O", "18e", 0.47, 0, 0.25]], "starting_structure": "a measured one from the Crystallography Open Database"}, "defect_in_r²SCAN": {"supercell_vectors_Å": [[-5.369, 3.1, 8.74], [-5.369, -3.1, -8.74], [0.0, -6.199, 8.74]], "the_16_nearest_atoms_from_the_guest_by_charge_Å": {"0": [["O", 2.01, 0.61, 0.16], ["O", -0.87, -0.87, -1.81], ["O", -0.99, 2.03, 0.08], ["O", -2.43, -0.24, 0.3], ["O", 0.6, 1.42, -2.05], ["O", -0.89, 0.58, 2.4], ["O", 1.69, 2.09, 0.33], ["O", -1.01, -2.56, 0.34], ["Al", -2.22, 1.33, 1.32], ["Al", -2.22, -1.73, -0.83], ["O", 1.85, -1.09, -2.11], ["Al", 0.42, -0.19, -3.0], ["Al", 0.35, 2.88, -0.91], ["O", 0.62, -1.75, 2.45], ["O", 1.78, -2.6, 0.11], ["La", -2.24, 1.34, -1.95]], "-1": [["O", 1.04, -0.66, -1.7], ["O", -0.29, 1.65, -1.47], ["O", 2.21, 0.22, 0.55], ["O", -1.64, -0.7, -1.48], ["O", 0.85, -2.13, 0.55], ["Al", -0.42, 0.16, -2.62], ["Al", 2.27, -1.39, -0.43], ["O", 0.88, 2.62, 0.81], ["O", -1.9, -2.21, 0.81], ["La", 2.25, 1.72, -1.51], ["O", -1.63, 0.88, 2.66], ["O", -1.88, 2.6, 0.56], ["Al", -0.39, 3.21, -0.43], ["O", 1.08, 0.88, 2.97], ["Al", 2.25, 1.69, 1.72], ["O", -3.24, 0.21, 0.57]], "-2": [["O", 0.12, 1.21, -1.78], ["O", -1.36, -1.05, -1.62], ["O", -1.48, 1.89, 0.3], ["O", 2.39, -0.36, 0.41], ["O", 1.22, 2.09, 0.54], ["O", 1.34, -1.23, -1.93], ["Al", -0.09, 2.73, -0.66], ["Al", -0.09, -0.37, -2.83], ["O", -1.42, 0.37, 2.57], ["O", -3.01, -0.39, 0.46], ["O", 1.23, -2.85, 0.29], ["O", 1.33, 0.51, 2.78], ["Al", 2.56, 1.16, 1.49], ["O", -1.54, -2.73, 0.54], ["Al", 2.56, -1.89, -0.66], ["O", 0.07, -1.96, 2.66]]}}}, "notes": {"on all the methods": ["Charges from 0 to −2 were calculated, in a supercell of 80 atoms whose images lie 10.7 Å apart. There, at one mean-value k-point, away from Γ, VASP relaxed 33 defect structures with PBEsol, and then, with r²SCAN, the best at each charge that the defect held. A relaxation stops, often at its first step in the second functional, once it is predicted to gain under 4 meV more in the first or 8 meV in the second (16 after its first step), and that gain is counted. One that runs out of steps may have up to 50 meV left. The size correction (after Kumagai and Oba) uses a static permittivity of 26 to 29 by axis. Of the structures in PBEsol, 16 began from random distortions, at charges of 0 and −2, and twelve of these came to no usable end. Where PBEsol left other forms near the best there, the lowest few were relaxed in r²SCAN too. Last, one in PBEsol began from the best structure of a nearby charge. That stage found no clearly lower state that is counted.", "With r²SCAN, VASP also ran the states that are stable or nearly so in a larger supercell, of 200 atoms whose images lie 14.2 Å apart, but not every run there finished and came to rest. So they all keep the first cell's energies.", "At a charge of 0 at least one starting structure didn't settle, or moved atoms too far out for this cell, and is left out. Much of the conduction-band bottom lies on La, whose 4f levels r²SCAN misplaces, so the defect's levels are less sure than usual. No run was made at a positive charge, since the search stops where PBEsol shows no level of the defect's own for more holes, so such a state isn't ruled out.", "This Li has no valence electron left to give once the defect's charge is −2, so at 0 the further holes are on the host's atoms.", "Only the nearest neighbours are listed, so longer bonds may be left out.", "Every value leaves out spin–orbit coupling, which in r²SCAN hardly changes the host's gap.", "The host was relaxed with its symmetry kept. On a coarser k-mesh that both codes took, VASP's gap with the supercell's PAW files differs from our DFT code's in HSE06 by +0.005 eV (+0.1%), and in DD-RSH-CAM by +0.012 eV (+0.2%).", "DD-RSH-CAM's share of exact exchange comes from the electronic permittivity in r²SCAN, and wasn't made self-consistent. Fitted to the screening in the random-phase approximation on r²SCAN's bands, its inverse range is 1.53 Å⁻¹.", "The search can still miss a lower structure. In 91 settled defects of a random sample, twelve further random starting structures at each charge that they held lowered the least energy at some Fermi level by over 0.1 eV in 11, in r²SCAN's first supercell. The median of those falls was 0.4 eV (17% of the gap), and the largest 1.9 eV. Counting unstable charges too, 27 of 424 states fell by over 0.1 eV. This record's values include no such further random structures.", "To scale any error here, 0.1 eV is 1.9% of this crystal's gap in HSE06. The tests and other runs of ours that the methods' notes cite mostly used earlier builds of the programs."], "on r²SCAN": ["Aligned by the mean electrostatic potential, HSE06's valence-band top lies 0.78 eV below r²SCAN's, and its conduction-band bottom 0.14 eV above r²SCAN's, whose gap is 4.39 eV with the supercell's settings. Unless it is said below, a deep level stays put while those edges move, so its depth changes by that edge's shift.", "The level (0/−1) isn't settled, since if the localised hole comes out too deep, it comes out too near the valence band. The crossing (0/−2) doesn't depend on that, and lies 0.62 eV above the valence-band top. At the level (−1/−2) the hole is localised on a single O (one with 2 Al and 3 La neighbours). Its energy is taken from the orbital that it empties, in the distorted cell with that orbital filled, since r²SCAN would spread it out, and moves with the valence-band top from r²SCAN to HSE06.", "At a charge of −2, it has 6 O at 2.15 to 2.65 Å, where La had 12 O at 2.52 to 2.85 Å (of which 6 O are now 2.96 to 3.30 Å away), and lies 0.6 Å off the site. At a charge of 0, it has 7 O at 2.11 to 2.71 Å, where La had 12 O at 2.52 to 2.85 Å (of which 5 O are now 2.77 to 3.37 Å away), and lies 0.5 Å off the site, and one O atom has moved 1.2 Å towards the defect's site, and two O have formed a bond of 1.52 Å. At a charge of −1 the defect has the localised hole. 67% of its orbital is on one O. The O's 2 bonds to Al, of 1.87 Å, lengthen by 0.07 Å, and its 3 bonds to La, of 2.59 to 2.70 Å, lengthen by between 0.04 and 0.25 Å. The O moves 0.19 Å relative to those neighbours. Farther out, one Li at 2.96 Å moves most, by 0.64 Å.", "At a charge of −1 the defect can capture an electron from the conduction-band bottom, which frees 4.34 eV. The atoms then move, by 5.2 amu^½ Å in mass-weighted distance, and give 1.02 eV to phonons, so the emission peaks at 3.32 eV. Of that relaxation, 0.41 eV is the correction for the cell's size, mostly for the ions' polarisation beyond it. The motion and its forces are only those within the cell. By the forces that set off that motion, the phonons' mean energy is 64 meV. That makes the band 0.60 eV wide at half its height in the cold, and 0.65 eV at 300 K. The two states' parabolas cross 2.7 eV up, which is the classical barrier to capture without light. Any error in HSE06's gap passes into these energies. Stiff modes rule the phonons' mean energy, and far softer ones the atoms' motion, so that Huang–Rhys factor can't be trusted. In our tests of an earlier version of this method in GaN, emission peaks were 0.15 to 0.9 eV too low, or 4 to 26% of its gap.", "By this method a hole also traps itself in the perfect crystal, by 0.36 eV, so no more than the rest of its depth binds it to the defect.", "These numbers aren't settled, and are only for information. Counted from the valence-band top, the runs put the level (0/−1) at 0.26 eV.", "O₂ is taken as no richer than at 1000 K and 1 bar, and all else is at 0 K. With the Fermi level less than 2.48 eV below the conduction-band bottom its energy is below zero, so it would form until it had pushed the Fermi level back.", "HSE06 often makes so wide a gap too narrow, by a few tenths of an eV or, in the widest, by over 2 eV, so levels may lie further from one edge or both than is given, and one just inside the true gap may be missed. The edges' error also passes into the formation energies of charged states, and of those with a shallow or localised carrier.", "The chemical potentials rest on energies at 0 K in r²SCAN, by our DFT code, of the elements, the host and any competing phases, each relaxed within its symmetry and searched for lower magnetic states in small cells. Those phases were picked from lists of known and predicted crystals by earlier calculations and learned potentials' estimates, so one may have been missed. Unmeasured cells that seem to be only the host with a little of the guest weren't counted.", "The formation energy depends only on the difference between the two chemical potentials, and other pairs may give the same.", "Between the charges 0 and −2 this Li's Bader charge changes by only 0.01 e, so the carriers that make that difference probably lie mostly on the host's atoms."], "on HSE06": ["Our DFT code then relaxed the perfect cell and three of the defect's structures in HSE06, on the same lattice. The perfect cell's atoms moved by up to 0.03 Å, which gained 0.03 eV, and the defect's structures were given the same moves beforehand. The valence-band top and the gap of 5.48 eV are HSE06's by our DFT code for the crystal's own cell, whose atoms were relaxed likewise, but on a k-mesh and with its symmetry kept. That widened the gap by 0.16 eV.", "At each structure's end our DFT code searched for a lower electronic state, with the net spin free. The atoms were held in that search, so it can miss a state that is lower only once they have moved. For the states that count it found none more than 0.03 eV lower.", "As the Fermi level rises through the gap, the defect's charge goes from 0 to −2. (0/−2) lies 0.74 eV above the valence-band top and 4.74 eV below the conduction-band bottom. It takes more than one electron at once, but there the charge −1 lies 0.03 eV higher, so near that a negative U isn't shown. No positive state was found to be stable in the gap.", "Counting from the valence-band top, the study from r²SCAN's energies, in HSE06's gap of 5.32 eV on r²SCAN's structure, has (0/−1) unsettled at 0.26 eV; (−1/−2) at 0.98 eV. That study's energy at a charge of −1 isn't plain r²SCAN's, whose self-interaction tends to spread a carrier. The trapped hole's energy is taken from its orbital, as calculated in the same structure without that carrier.", "At a charge of −2, it has 6 O at 2.14 to 2.65 Å, where La had 12 O at 2.49 to 2.87 Å (of which 6 O are now 3.00 to 3.36 Å away), and lies 0.6 Å off the site. At a charge of 0, it has 7 O at 2.10 to 2.69 Å, where La had 12 O at 2.49 to 2.87 Å (of which 5 O are now 2.80 to 3.40 Å away), and lies 0.5 Å off the site, and one O atom has moved 1.3 Å off its site, and two O have formed a bond of 1.48 Å.", "The defect's own relaxation in HSE06 gained 0.06 eV at 0, 0.05 eV at −1 and 0.02 eV at −2. With self-interaction taken out, the study in r²SCAN traps a hole 0.98 eV from the valence-band top, at a charge of −1. Methods can differ by half an eV or more on such a carrier, even on one structure.", "The following capture's numbers are only for information, and aren't settled, since one of its two states isn't counted as stable. At a charge of 0 the defect can capture an electron from the conduction-band bottom, which frees 4.71 eV. The atoms then move, by 8.9 amu^½ Å in mass-weighted distance, and give 4.81 eV to phonons, which is more than that, so it gives off no light. Of that relaxation, 0.38 eV is the correction for the cell's size, mostly for the ions' polarisation beyond it. The motion and its forces are only those within the cell. Any error in HSE06's gap passes into these energies. So this capture's relaxation may include a step from one well to another, which one pair of parabolas doesn't describe, and no phonon energy, Huang–Rhys factor, barrier or width is given. This capture is at the level (0/−1), 0.77 eV above the valence-band top and 4.71 eV below the conduction-band bottom. That isn't among the levels above, since the state at a charge of −1 misses being stable by 0.03 eV where it comes nearest. In that state, with one unpaired electron and 69% of the atoms' spin on one O, it has 6 O at 2.09 to 2.92 Å, where La had 12 O at 2.49 to 2.87 Å (of which 6 O are now 3.02 to 3.35 Å away), and lies 0.8 Å off the site.", "HSE06 often makes so wide a gap too narrow, by a few tenths of an eV or, in the widest, by over 2 eV, so levels may lie further from one edge or both than is given, and one just inside the true gap may be missed."], "on DD-RSH-CAM": ["Our DFT code then relaxed the perfect cell and three of the defect's structures in DD-RSH-CAM, on the same lattice. The perfect cell's atoms moved by up to 0.02 Å, which gained 0.02 eV, and the defect's structures were given the same moves beforehand. The valence-band top and the gap of 6.42 eV are DD-RSH-CAM's by our DFT code for the crystal's own cell, whose atoms were relaxed likewise, but on a k-mesh and with its symmetry kept. That widened the gap by 0.10 eV. DD-RSH-CAM's share of exact exchange falls from 100% at short range to 23% at long range, which is the inverse of the crystal's electronic permittivity, and is half way between at 0.3 Å.", "At each structure's end our DFT code searched for a lower electronic state, with the net spin free. The atoms were held in that search, so it can miss a state that is lower only once they have moved. For the states that count it found none more than 0.03 eV lower.", "As the Fermi level rises through the gap, the defect's charge goes from 0 to −1, then −2. (0/−1) lies 1.43 eV above the valence-band top and 4.99 eV below the conduction-band bottom. (−1/−2) lies 1.58 eV above the valence-band top and 4.83 eV below the conduction-band bottom. No positive state was found to be stable in the gap.", "Counting from the valence-band top, the study from r²SCAN's energies, in HSE06's gap of 5.3 eV, has (0/−1) unsettled at 0.26 eV; (−1/−2) at 0.98 eV. That puts (−1/−2) 4.34 eV below HSE06's conduction-band bottom. That study's energy at a charge of −1 isn't plain r²SCAN's, whose self-interaction tends to spread a carrier. The trapped hole's energy is taken from its orbital, as calculated in the same structure without that carrier.", "At a charge of −2, it has 6 O at 2.10 to 2.62 Å, where La had 12 O at 2.50 to 2.87 Å (of which 6 O are now 3.04 to 3.39 Å away), and lies 0.6 Å off the site. At a charge of −1, with one unpaired electron and 81% of the atoms' spin on one O, it has 6 O at 2.05 to 2.92 Å, where La had 12 O at 2.50 to 2.87 Å (of which 6 O are now 3.04 to 3.38 Å away), and lies 0.8 Å off the site. At a charge of 0, it has 7 O at 2.10 to 2.73 Å, where La had 12 O at 2.50 to 2.87 Å (of which 5 O are now 2.85 to 3.42 Å away), and lies 0.6 Å off the site, and one O atom has moved 1.3 Å off its site, and two O have formed a bond of 1.46 Å.", "The defect's own relaxation in DD-RSH-CAM gained 0.11 eV at 0, 0.08 eV at −1 and 0.03 eV at −2. With self-interaction taken out, the study in r²SCAN traps a hole 0.98 eV from the valence-band top, at a charge of −1. Methods can differ by half an eV or more on such a carrier, even on one structure.", "At a charge of −1 the defect can capture an electron from the conduction-band bottom, which frees 4.83 eV. The atoms then move, by 5.4 amu^½ Å in mass-weighted distance, and give 1.30 eV to phonons, so the emission peaks at 3.53 eV. Of that relaxation, 0.41 eV is the correction for the cell's size, mostly for the ions' polarisation beyond it. The motion and its forces are only those within the cell. By the forces that set off that motion, the phonons' mean energy is 66 meV. That makes the band 0.69 eV wide at half its height in the cold, and 0.75 eV at 300 K. The two states' parabolas cross 2.4 eV up, which is the classical barrier to capture without light. Any error in DD-RSH-CAM's gap passes into these energies. Stiff modes rule the phonons' mean energy, and far softer ones the atoms' motion, so that Huang–Rhys factor can't be trusted. This hybrid's light, as it's calculated here, wasn't checked against measurement.", "The charge −1 is stable by only 0.08 eV, which is within this method's error, so it may not be stable at all. In our tests on oxides of Zn, Cd or main-group metals, DD-RSH-CAM's gap was usually wider than the measured one, in nine of them by 0.7 eV on average. So this gap may be too wide, and levels may lie nearer one edge or both than is given.", "The search can miss holes that are trapped on separate anions, and the hybrid was given a further start for them only where its notes say so, on one choice of atoms. So a state with several holes may lie lower than any here, by some tenths of an eV or more, which would move or add levels on the valence band's side."]}, "run_times": ["HSE06 single point, with a search for lower states, in our DFT code, 2 runs (80 atoms): 409 to 655 s each on 8 vCPUs (AMD EPYC, Intel Xeon).", "HSE06 relaxation, with a search for lower states, in our DFT code, 5 runs (80 atoms): 358 to 934 s each on 8 vCPUs (AMD EPYC).", "HSE06 band edges of the host in our DFT code (10 atoms): 9 s on 16 vCPUs (AMD EPYC).", "HSE06 relaxation of the host's own cell in our DFT code (10 atoms): 35 s on 8 vCPUs (Intel Xeon).", "HSE06 band edges of the host in our DFT code (10 atoms): 36 s on 8 vCPUs (Intel Xeon).", "DD-RSH-CAM single point, with a search for lower states, in our DFT code, 2 runs (80 atoms): 292 to 582 s each on 8 vCPUs (AMD EPYC, Intel Xeon).", "DD-RSH-CAM relaxation, with a search for lower states, in our DFT code, 4 runs (80 atoms): 512 to 5,301 s each on 8 vCPUs (AMD EPYC, Intel Xeon).", "DD-RSH-CAM band edges of the host in our DFT code (10 atoms): 19 s on 16 vCPUs (AMD EPYC).", "DD-RSH-CAM relaxation of the host's own cell in our DFT code (10 atoms): 54 s on 8 vCPUs (Intel Xeon).", "DD-RSH-CAM band edges of the host in our DFT code (10 atoms): 38 s on 8 vCPUs (AMD EPYC).", "HSE06 single point of a reference in our DFT code, 2 runs (1 to 4 atoms): 10 to 67 s each on 8 vCPUs (AMD EPYC).", "r²SCAN single point, with a search for lower states, in our DFT code, 4 runs (80 atoms): 52 to 152 s each on 8 vCPUs (AMD EPYC, Intel Xeon).", "r²SCAN single point of a reference in our DFT code, 2 runs (1 to 4 atoms): 3 to 5 s each on 8 vCPUs (AMD EPYC)."]}